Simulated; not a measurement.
{"formula": "LiCrF4", "space_group": "P2_1/c", "property": "magnetic ordering temperature, exchange couplings and magnons", "method": {"name": "r²SCAN+U (U = 1 eV on Cr) fit to collinear orders' energies, with a classical Monte Carlo", "program": "The DFT code and UppASD 6.0.2", "known_error": "On oxides and fluorides with a U it was mostly too low, and came within a quarter of the measured ordering temperature for 7 of 9 in our first test but only 1 of 11 in a second, where it gave 0.1 to 2 times the measured one, and it was far too high for a ferromagnetic iodide."}, "notes": ["These values belong to the calculated collinear order, which may well not be the real one, and another order would have others.", "The couplings are from the energies of collinear orders, with the relaxed crystal held. 18 runs were made, in cells of up to 24 atoms. The k-meshes have 36 to 72 points.", "The model leaves out anisotropy, which can hold a collinear order against a small gain.", "The Curie–Weiss temperature is much rougher than an ordering temperature, and can have the wrong sign where couplings compete.", "A coupling's neighbours are the number of such pairs that an atom of its first site has, on average.", "With the same couplings, quantum spins S would have mean-field and Curie–Weiss temperatures (S + 1)/S times as large as these classical ones.", "With a U the couplings and magnons may still be too strong. Classical spins order too low, which can hide that in the temperature.", "The remaining notes are on the crystal's structure and ground state.", "In our tests on five chlorides and bromides, the gap in r²SCAN with a U was up to 1.5 eV too narrow. We have tested no fluoride, whose gap may be several eV too narrow.", "r²SCAN+U can choose the wrong magnetic order, or give one to a crystal that really has none."], "caution": "Some of these results are doubtful; see the notes after them.", "values": {"neel_temperature_K": 3.2, "mean_field_temperature_K": 6.5, "curie_weiss_temperature_K": -6.3, "model_keeps_the_order": false, "magnon_bandwidth_meV": null, "mean_spins_with_what_they_induce_μB": {"Cr": 3.0}, "chief_couplings": [{"pair": "Cr–Cr", "distance_Å": 3.57, "neighbours": 4, "spins": "opposed", "J_meV": -0.41}, {"pair": "Cr–Cr", "distance_Å": 4.58, "neighbours": 2, "spins": "parallel", "J_meV": -0.03}, {"pair": "Cr–Cr", "distance_Å": 5.48, "neighbours": 2, "spins": "parallel", "J_meV": -0.01}, {"pair": "Cr–Cr", "distance_Å": 5.52, "neighbours": 2, "spins": "parallel", "J_meV": 0.0}, {"pair": "Cr–Cr", "distance_Å": 5.56, "neighbours": 4, "spins": "opposed", "J_meV": 0.0}, {"pair": "Cr–Cr", "distance_Å": 5.99, "neighbours": 2, "spins": "parallel", "J_meV": 0.0}, {"pair": "Cr–Cr", "distance_Å": 7.14, "neighbours": 2, "spins": "parallel", "J_meV": 0.06}]}, "structure": {"cell": {"a": 5.517, "b": 4.577, "c": 5.481, "beta": 113.95}, "sites": [["Li", "2a", 0, 0, 0], ["Cr", "2d", 0.5, 0, 0.5], ["F", "4e", 0.1739, 0.1969, 0.3588], ["F", "4e", 0.3558, 0.7211, 0.6706]], "relaxed_in": "r²SCAN+U (U = 1 eV on Cr)", "starting_structure": "a calculated one from the Alexandria database"}, "ground_state": {"method": "r²SCAN+U", "program": "dft", "energy_above_hull_meV_per_atom": 6, "magnetic_order": "antiferromagnetic"}, "notes_on_the_results": {"notes": ["They are fitted to E = −Σ J e·e over pairs of unit vectors, so a positive J favours parallel spins. There are 7 couplings, out to 7.1 Å, which take in those of longer bonds. The fit has no separate term for one bond within that reach, at 7.14 Å, so its coupling is either missing or taken in by others. The fit misses the energies by 0.00 meV per spin, where those energies span 1.7 meV per spin.", "All of one atom's couplings add up to: Cr +1.68 meV. In such a sum each counts as positive where it favours this order. In the model, parallel spins lie 1.7 meV per spin above this order, with the structure held.", "Cooled in UppASD, the model ends in another collinear order, under 0.01 meV per spin below this order. That gain is 0.4% of the cooled state's energy. In that state the Cr–Cr pairs at 5.52 Å that are parallel in this order have a mean cosine of −1.00, and the Cr–Cr pairs at 5.56 Å that are opposed in this order have a mean cosine of +1.00.", "In a classical Monte Carlo (UppASD) the cooled state orders at 3.2 K, against 6.5 K in mean field. That state isn't the collinear order that was calculated, but is nearly level with it and has no net moment either, so its temperatures are taken for the crystal's. In one direction its order has next to no stiffness, since its layers or chains are hardly coupled or since couplings cancel, and a lone layer or chain of such spins never quite orders. So the Monte Carlo's figure is only an estimate: the temperature at which the order spreads across the finite sample that was simulated, or across one of its layers. Whether and where the real crystal orders would depend on its anisotropy and on quantum fluctuations, which are left out.", "The remaining notes are on the crystal's structure and ground state.", "The crystal lies 6 meV per atom above another structure of this formula, one built by analogy with a form of NaCrF₄, in space group P2_1/c too but with its atoms arranged differently."]}, "run_times": {"this_property": ["r²SCAN+U single point, 7 runs (spin-polarised): from 7 s (12 atoms, 72 k-points) to 18 s (24 atoms, 36 k-points) on 4 vCPUs, summing to 82 s.", "r²SCAN+U single point, 11 runs (24 atoms, spin-polarised): from 5 s to 16 s (both of those: 45 k-points) on 16 vCPUs, summing to 1.8 min.", "UppASD, classical Heisenberg Monte Carlo temperature scan with the model's ground state (2 spins and 18 couplings per cell, supercells of some thousands of spins): 1.9 min on 16 vCPUs (AMD EPYC).", "Together these used 64 vCPU-minutes."]}}